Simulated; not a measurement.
{"formula": "MgCu6Zn6", "space_group": "Immm", "property": "orbital make-up of the electronic states", "method": {"name": "r²SCAN, with Löwdin's projections of the states", "program": "our DFT code", "known_error": "In our tests on 61 crystals, our DFT code and VASP agreed within 0.05 eV on a centre and 1 point on a share nine times in ten, but another choice of orbitals often changes a share by 10 to 60% of itself, and typically moves a centre by 0.1 eV, or by 0.3 for an early metal's d and 0.7 for a metal's p."}, "notes": ["Our DFT code projects the states on free atoms' orbitals, made orthogonal by Löwdin's method, and our own script averages over energy, so counts and shares are approximate.", "A shell's centre is the mean energy of the middle 80% of its filled states, over all its element's atoms, and its marks are the means around their 10% and 90% points. Its count includes its share of the bonds, so a formally empty shell has one too.", "In our tests against measurement (in arXiv:1505.05245 and arXiv:2007.11150), r²SCAN put the d states of Zn and Cd 1.6 to 3.2 eV too high.", "Energies are from the Fermi level, and states are counted down to −12 eV, or −17 for Zn 3d. A shell may have gaps between its marks, so its centre is a mean and needn't be a level. Weight in a distant band can pull a mark far out, and the centre too.", "Densities of states are of both spins, and are converged to about 5%, except beside narrow peaks and in dips. Those at the Fermi level are averaged over about 0.1 eV, so beside a steep edge they take in its tail."], "caution": "Some of these results are doubtful; see the notes after them.", "structure": {"cell": {"a": 4.919, "b": 8.368, "c": 8.523}, "sites": [["Mg", "2a", 0, 0, 0], ["Cu", "4h", 0, 0.2717, 0.5], ["Cu", "8k", 0.25, 0.25, 0.25], ["Zn", "4g", 0, 0.3414, 0], ["Zn", "4i", 0, 0, 0.3473], ["Zn", "4j", 0.5, 0, 0.1943]], "relaxed_in": "r²SCAN", "starting_structure": "a calculated one from the Alexandria database"}, "values": {"filled_shells": {"Cu 3d": {"electrons_per_atom": 9.8, "centre_eV": -3.29, "lower_mark_eV": -4.5, "upper_mark_eV": -2.3}, "Zn 3d": {"electrons_per_atom": 10.0, "centre_eV": -7.56, "lower_mark_eV": -8.0, "upper_mark_eV": -7.1}}, "states_at_the_fermi_level_per_eV_per_atom": 0.27, "mean_states_per_eV_per_atom_in_ranges_from_the_fermi_level": {"−1.5 to 0 eV": 0.33, "−0.3 to 0 eV": 0.32, "0 to 0.3 eV": 0.24, "0 to 1.5 eV": 0.23}, "shares_at_the_fermi_level_percent": {"Cu 3d": 13, "Zn 3d": 1, "the rest": 86}, "states_at_the_fermi_level_per_eV_per_atom_of_its_element": {"Cu 3d": 0.077, "Zn 3d": 0.005}}, "ground_state": {"method": "r²SCAN", "program": "our DFT code", "energy_above_hull_meV_per_atom": 28, "magnetic_order": "none"}, "notes_on_the_results": {"notes": ["Within 1.5 eV of the Fermi level the density of states, per eV and atom and averaged over about 0.1 eV, is highest (0.37) at −0.50 eV. Within 1.5 eV of the Fermi level it is lowest (0.18) at +0.50 eV.", "The rest of the states lies in shells that aren't named, such as most elements' outer s, or in no orbital, as between the atoms. At the Fermi level it is so large that the named shells are a poor description. Most metals' empty p shells aren't projected on, so their neighbours' counts and shares take in part of that weight."]}, "run_times": {"this_property": ["Our DFT code, r²SCAN single point with density of states (13 atoms, 8×8×8 k-mesh, 16×16×16 k-mesh for the density of states): 62 s on 16 vCPUs (AMD EPYC)."]}}